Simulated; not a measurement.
{"formula": "MgCrO4", "space_group": "Cmcm", "property": "point defect", "of": {"defect": "Mg vacancy"}, "method": {"name": "HSE06 supercell at one k-point, with the atoms held where r²SCAN left them after a search in PBEsol, and corrected for its size", "program": "VASP 6.6.1, with our DFT code for the band gap and the permittivities, and pydefect 0.10.1 for the correction", "known_error": "This sort of defect wasn't checked systematically, but donors' levels deeper than 0.1 eV were 0.3 eV from measured ones on average, and anion vacancies' 0.5 eV; it binds localised holes less deeply than our study in r²SCAN, by up to 2 eV in the widest gaps."}, "notes": ["Charges from +4 to −2 were calculated, in a supercell of 96 atoms whose images lie 11.0 Å apart. There, at one mean-value k-point, away from Γ, VASP relaxed 44 defect structures with PBEsol, and then, with r²SCAN, the best at each charge that the defect held. A relaxation stops, often at its first step in the second functional, once it is predicted to gain under 4 meV more in the first or 8 meV in the second, and that gain is counted. One that runs out of steps may have up to 50 meV left. The size correction (after Kumagai and Oba) uses a static permittivity of 5.9 to 9.6 by axis.", "The remaining notes are on the crystal's structure and ground state.", "In a chromate or an alkali metal's vanadate, the gap in r²SCAN can be too wide, as four were by 15 to 23% in our tests."], "caution": "Some of these results are doubtful; see the notes after them.", "values": {"stable_charges": null, "transition_levels": null}, "structure": {"cell": {"a": 5.485, "b": 8.314, "c": 6.345}, "sites": [["Mg", "4a", 0, 0, 0], ["Cr", "4c", 0, 0.3587, 0.25], ["O", "8f", 0, 0.2467, 0.0438], ["O", "8g", 0.2479, 0.973, 0.25]], "relaxed_in": "r²SCAN", "starting_structure": "a calculated one from the Materials Project"}, "ground_state": {"method": "r²SCAN", "program": "our DFT code", "energy_above_hull_meV_per_atom": 0, "magnetic_order": "none"}, "notes_on_the_results": {"notes": ["VASP then ran HSE06 on seven of the defect's structures and on the perfect cell, with the atoms held. Those are the states that were stable in r²SCAN or might become so, and the hybrid hasn't tested any other charge. The valence-band top is the perfect cell's highest level, moved by r²SCAN's step from its k-point to the true top, and the gap of 3.8 eV is HSE06's by our DFT code.", "Its levels in HSE06 aren't settled, since not every run finished soundly.", "Counting from the valence-band top, the study from r²SCAN's energies, in the same gap, has (+2/+1) at 0.36 eV; (+1/−1) unsettled at 0.93 eV; (−1/−2) at 1.57 eV. That study's energy at a charge of −1 isn't plain r²SCAN's, whose self-interaction tends to spread a carrier. The trapped hole's energy is taken from its orbital, as calculated in the same structure without that carrier.", "These further numbers aren't settled. By HSE06's own states, at +3, +2, +1, 0, −1 and −2, (+2/+1) lies 0.40 eV above the valence-band top, the metastable (−1/−2) lies 1.20 eV above the valence-band top and (+1/−2) lies 1.27 eV above the valence-band top."]}, "run_times": {"this_property": ["Our DFT code, r²SCAN single point (12 atoms, 60 k-points): 5 s on 4 vCPUs (AMD EPYC).", "Our DFT code, HSE06 single point with band energies (12 atoms, 84 k-points, bands at 1 k-point): 33 s on 16 vCPUs (AMD EPYC).", "Our DFT code, r²SCAN single point with band energies (12 atoms, 180 k-points, bands at 4 k-points): 7 s on 4 vCPUs (AMD EPYC).", "Our DFT code, r²SCAN DFPT Γ-point phonons, permittivity and Born charges with their ground state (12 atoms, 128 k-points, further k-points of its own for the field's response): 27 s on 16 vCPUs (AMD EPYC).", "pydefect, finite-size charge corrections, 49 runs: 2 to 5 s each on 4 vCPUs, summing to 2.1 min.", "Its runs, timed or not, include those on the perfect crystal, and the semilocal search for the defect's structures."]}}